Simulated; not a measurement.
{"title": "B₂H₆(g) → BH₃* + BH₃(g), at the two atoms of one dimer (bare Si and bare P) on otherwise H-covered Si(001)-2×1", "sort": "dissociative adsorption", "process": "epitaxy on Si from the vapour, or its doping, pretreatment or contamination", "equation": "B₂H₆(g) → BH₃* + BH₃(g)", "surface": "H-covered Si(001)-2×1: rows of dimers, eight to a cell. Each dangling bond bears H, except at the reacting site. The site is the two atoms of one dimer (Si and P), which are bare. What it costs to uncover a site isn't counted. In the equation, * marks a group on the surface.", "molecules": ["diborane"], "series": [{"series": "dissociative adsorption, as the site's atoms change (reaction: B₂H₆(g) → BH₃* + BH₃(g); crystal: Si; face: (001)-2×1; cover of the other sites: H; site: the two atoms of one dimer)", "what_changes": "the site's atoms", "here": "at the two atoms of one dimer (bare Si and bare P)"}, {"series": "dissociative adsorption, as the reaction changes (crystal: Si; face: (001)-2×1; cover of the other sites: H; at the two atoms of one dimer (bare Si and bare P))", "what_changes": "the reaction", "here": "B₂H₆(g) → BH₃* + BH₃(g)"}], "method": {"slab": "The slab has 7 atomic layers, and was built at the bulk's r²SCAN+rVV10 lattice constants. Its lowest two layers are held, as is the underside's ending of H. The top's reconstruction and cover were chosen, and weren't tested against others. For this record DFT relaxed all but the 64 held atoms of the slab's 158 (Si₁₁₁PH₄₆), in a periodic cell of 15.37 by 15.37 Å at 90° (2.36 nm²) that is 27.5 Å high.", "dft": "Plane-wave PAW DFT in our DFT code, with a cutoff of 510 eV (around which the plane waves fade out), the single k-point (0.25, 0.25), Gaussian smearing of 0.02 eV and a dipole correction. Each gas is one molecule in a box, at the same cutoff. Structures were converged on r²SCAN+rVV10's own forces, to 0.03 eV/Å unless a doubt says otherwise, by our optimiser, in which a learned potential only chooses the next point. Each energy is then a single point with a search for lower electronic states, magnetic ones included. The values in HSE06-D3(BJ), rev-vdW-DF2 and RPBE are such single points on r²SCAN+rVV10's structures, and not those methods' own minima or saddles. RPBE has no dispersion term, so can put a state that dispersion binds, as it does a large adsorbed molecule, far too high.", "search": "Paths were searched with the potential PET-MAD (PET-MAD-S 1.6, learned from r²SCAN without spin), with D3(BJ) added. From 2 choices of reacting atoms it relaxed 103 poses with the bonds half made, tried to climb from 22 of them to saddles, and drove the bonds from 10 other starts, and found 14 paths, repeats included. The choices were of these sorts: one BH₃ stays on the Si atom; one BH₃ stays on the P atom. 5 of the lowest paths were then tried in DFT. The record gives one that runs downhill from the gas if there is one, and otherwise the lowest, preferring those without side reactions. A lower path, or another reaction altogether, may exist. Any barrier between the gas and the path's start wasn't searched for in DFT.", "zero_point_terms": "They are harmonic, from the vibrations of 12 atoms at and around the reacting bonds, with all the others held. Each is for r²SCAN+rVV10's own states, and needn't suit a method whose value is between others."}, "known_errors": ["This sort of step missed our check against measurements. Against 3 measured activation energies of hydrides' and HCl's sticking on Si(001) and Ge(001), with zero-point terms added and the lowest of our mechanisms for each, r²SCAN+rVV10 was off by 0.33 eV on average (98% of their mean size), and too low in each. On the same structures the error was 0.26 eV (77%) in HSE06-D3(BJ), 0.21 eV (62%) in rev-vdW-DF2, 0.19 eV (57%) in RPBE. An apparent activation energy of sticking is only a rough measure of the saddle's energy from the gas.", "In 94 random steps of this kind, a second search with two to four times the tries found a path more than 0.1 eV lower, or one with no barrier, in 6, where barriers averaged 1.0 eV. Six slower ones hadn't ended, and neither search can find a mechanism that wasn't among its routes.", "On our structures, mostly of non-metals, VASP's single points repeated 133 of r²SCAN+rVV10's barriers to 0.008 eV on average (1% of their mean size), and 159 reaction energies to 0.012 eV (1%). A finer k-mesh moved such values by under 0.01 eV on average (under 1%), and by 0.17 eV at most.", "Energies are electronic ones, extrapolated to no smearing, with no zero-point, thermal or entropy terms and no spin–orbit coupling. They hold for this slab and coverage, and the slab's size wasn't varied for this case."], "doubts": ["Some of these results are doubtful; see the notes after them."], "reacting_bonds": {"site_and_mechanism": "one BH₃ stays on the Si atom", "bonds_to_form": ["B159–Si11"], "bonds_to_break": ["B159–B160", "B159–H161", "B160–H162"]}, "outcome": "No saddle was found. The atoms were dragged into the product's bonding, and fell out of it when they were let go. So as far as it was followed, the step needs only the rise to the products apart. The rest of the way to the gas wasn't calculated.", "values": [{"quantity": "rise with no saddle", "definition": "The energy of the products apart less that of the adsorbed complex. r²SCAN+rVV10 found no saddle on the way. The other methods didn't test for one.", "eV": null, "withheld_because": ["This path's BH₃ lies well above the lowest product, so a route to that would probably rise much less."]}, {"quantity": "largest rise", "definition": "Each method's own largest rise from one state to a later one, between the reactants and the products, among the states that it calculated. In r²SCAN+rVV10 it's from the adsorbed complex to the products apart.", "eV": null, "withheld_because": ["This path's BH₃ lies well above the lowest product, so a route to that would probably rise much less."]}, {"quantity": "adsorption energy", "definition": "The energy of the adsorbed complex less that of the reactants apart. It's negative where the gas binds, before it reacts. Only places near the reacting sites were searched.", "eV": {"r²SCAN+rVV10": -0.22, "HSE06-D3(BJ)": -0.3, "rev-vdW-DF2": -0.24, "RPBE": 0.17}, "agreement": "The slab's 3 methods with dispersion agree on the sign, and span 0.08 eV, or 36% of r²SCAN+rVV10's value. RPBE, without dispersion, has the opposite sign to r²SCAN+rVV10.", "zero_point_term_to_add_eV": {"r²SCAN+rVV10": 0.03}}, {"quantity": "reaction energy", "definition": "The energy of the products apart less that of the reactants apart. It's negative where the step releases energy. The surface after was relaxed from this path's end, and may not be in its lowest form.", "eV": {"r²SCAN+rVV10": 1.13, "HSE06-D3(BJ)": 1.19, "rev-vdW-DF2": 1.04, "RPBE": 1.25}, "agreement": "The slab's 3 methods with dispersion agree on the sign, and span 0.15 eV, or 13% of r²SCAN+rVV10's value. RPBE, without dispersion, has the same sign as r²SCAN+rVV10.", "zero_point_term_to_add_eV": {"r²SCAN+rVV10": -0.24}}, {"quantity": "reaction energy to the lowest product found", "definition": "The same equation's energy, to the lowest product of a separate search over sites and conformers, which a learned potential proposed and DFT relaxed. No path to that product was calculated. This case's series take this value. Its route or site, before it relaxed: one BH₃ stays on the P atom. In it P12 is bonded to B159, Si24, Si28 and Si11; B159 is bonded to H164, H162, H163 and P12; H162 is bonded to B159.", "eV": {"r²SCAN+rVV10": 0.8, "HSE06-D3(BJ)": 0.74, "rev-vdW-DF2": 0.74, "RPBE": 0.98}, "agreement": "The slab's 3 methods with dispersion agree on the sign, and span 0.06 eV, or 8% of r²SCAN+rVV10's value. RPBE, without dispersion, has the same sign as r²SCAN+rVV10."}], "states": {"about": "All of these are r²SCAN+rVV10's, unless a key names another method. An atom's number is its place in the cell, and a bonded neighbour is any atom within about 1.3 times the sum of the covalent radii, which at a saddle can be a mere contact. Energies count from the surface before the step, with any arriving gas far away. Stiff vibrations are the harmonic ones above 1300 cm⁻¹, of the atoms around the reacting bonds alone. Bader's charges are left out where their basins were doubtful, and on a slab with covalent bonds between like atoms, where their signs can mislead. Löwdin's are on another scale, and are too positive by the electrons that their orbitals miss, as their mean shows. Atoms' moments are Hirshfeld's. A slab's gap and edges are those of the whole thin slab at its k-points, surface states and underside included, so they aren't the material's own. Those points omit Γ, so they can overstate even the slab's gap, and serve only to compare states. Where a molecule has no bound empty level, its LUMO is a state of its box. The dipole is the whole cell's, and is positive where its positive end is on top.", "in_order": [{"state": "the surface before the step", "is": "a minimum", "bonded_neighbours_Å": {"Si11": "P12 2.32, Si23 2.35, Si27 2.35"}, "loewdin_charges_e": {"Si11": 0.12, "mean of all atoms": 0.04}, "moments_muB": {"cell": 1.0, "Si11": 0.58}, "gap_eV": {"r²SCAN+rVV10": 1.22, "HSE06-D3(BJ)": 1.53}, "band_edges_from_the_vacuum_eV": {"r²SCAN+rVV10": {"highest_filled": -5.05, "lowest_empty": -3.83}, "HSE06-D3(BJ)": {"highest_filled": -5.22, "lowest_empty": -3.69}}, "dipole_e_Å": 0.13}, {"state": "the arriving gas", "is": "a molecule of B₂H₆", "lengths_Å": {"B159–B160": 1.75, "B159–H161": 1.31, "B160–H162": 1.31}, "stiff_vibrations_per_cm": [1711, 1884, 2027, 2189, 2600, 2614, 2691, 2706], "bonded_neighbours_Å": {"B159": "H163 1.19, H164 1.19, H162 1.31, H161 1.31, B160 1.75", "B160": "H166 1.19, H165 1.19, H161 1.31, H162 1.31, B159 1.75", "H161": "B160 1.31, B159 1.31", "H162": "B159 1.31, B160 1.31"}, "loewdin_charges_e": {"B159": -0.15, "B160": -0.15, "H161": 0.21, "H162": 0.21, "mean of all atoms": 0.05}, "homo_lumo_gap_eV": {"r²SCAN+rVV10": 6.54, "HSE06-D3(BJ)": 7.48}}, {"state": "the adsorbed complex", "is": "a minimum off the path, the lowest that was found with the gas whole, which may lie at another site", "energy_eV": -0.22, "lengths_Å": {"B159–B160": 1.75, "B159–H161": 1.31, "B160–H162": 1.32, "B160–Si11": 3.33, "B160–H154": 2.71}, "stiff_vibrations_per_cm": [1693, 1849, 2019, 2168, 2577, 2608, 2659, 2697], "bonded_neighbours_Å": {"Si11": "P12 2.32, Si23 2.35, Si27 2.35", "H154": "Si10 1.49", "B159": "H163 1.19, H164 1.19, H161 1.31, H162 1.31, B160 1.75", "B160": "H165 1.19, H166 1.19, H162 1.32, H161 1.32, B159 1.75", "H161": "B159 1.31, B160 1.32", "H162": "B159 1.31, B160 1.32"}, "loewdin_charges_e": {"Si11": 0.13, "H154": -0.06, "B159": -0.16, "B160": -0.2, "H161": 0.22, "H162": 0.21, "mean of all atoms": 0.04}, "moments_muB": {"cell": 1.0, "Si11": 0.53}, "gap_eV": {"r²SCAN+rVV10": 1.18, "HSE06-D3(BJ)": 1.49}, "dipole_e_Å": 0.09}, {"state": "the path's start", "is": "a minimum", "energy_eV": -0.18, "lengths_Å": {"B159–Si11": 3.26, "B159–B160": 1.76, "B159–H161": 1.33, "B160–H162": 1.32}}, {"state": "the path's end", "is": "no minimum, but the point to which the atoms were dragged", "energy_eV": 1.04, "lengths_Å": {"B159–Si11": 2.1, "B159–B160": 3.64, "B159–H161": 3.82, "B160–H162": 3.43}}, {"state": "the surface after the step", "is": "a minimum", "lengths_Å": {"B159–Si11": 2.09}, "stiff_vibrations_per_cm": [2304, 2539, 2624], "bonded_neighbours_Å": {"Si11": "B159 2.09, P12 2.33, Si27 2.36, Si23 2.39", "B159": "H164 1.20, H162 1.20, H163 1.23, Si11 2.09", "H162": "B159 1.20"}, "loewdin_charges_e": {"Si11": 0.42, "B159": -0.47, "H162": 0.05, "mean of all atoms": 0.04}, "moments_muB": {"cell": 1.0, "B159": 0.31, "Si11": 0.23, "Si23": 0.12}, "gap_eV": {"r²SCAN+rVV10": 0.94, "HSE06-D3(BJ)": 1.36}, "band_edges_from_the_vacuum_eV": {"r²SCAN+rVV10": {"highest_filled": -5.54, "lowest_empty": -4.59}, "HSE06-D3(BJ)": {"highest_filled": -5.78, "lowest_empty": -4.42}}, "dipole_e_Å": -0.09}, {"state": "the leaving gas", "is": "a molecule of BH₃", "stiff_vibrations_per_cm": [2556, 2691, 2692], "bonded_neighbours_Å": {"B160": "H161 1.19, H166 1.19, H165 1.19", "H161": "B160 1.19"}, "loewdin_charges_e": {"B160": 0.02, "H161": 0.06, "mean of all atoms": 0.05}, "homo_lumo_gap_eV": {"r²SCAN+rVV10": 6.27, "HSE06-D3(BJ)": 7.17}}]}, "structures": {"about": "Positions in Å of the reacting groups and the atoms that hold them, with the vacuum along +z. The slab is periodic in its plane, so two bonded atoms may be printed a cell apart. The minima and saddles are r²SCAN+rVV10's.", "the path's start": "Si11 8.58 7.69 14.84; P12 10.89 7.69 15.04; Si23 7.81 5.75 13.75; Si27 7.82 9.62 13.75; B159 7.70 7.65 17.98; B160 5.97 7.69 18.32; H161 7.01 7.73 19.11; H162 6.64 7.59 17.19; H163 8.28 8.68 17.82; H164 8.26 6.60 17.97; H165 5.42 8.74 18.34; H166 5.39 6.67 18.50", "the surface after the step": "Si11 8.58 7.68 14.89; P12 10.90 7.70 15.05; Si23 7.81 5.73 13.75; Si27 7.83 9.61 13.75; B159 7.74 7.36 16.78; H162 6.55 7.41 16.65; H163 8.31 8.44 16.87; H164 8.28 6.43 17.31"}, "notes_on_the_results": {"doubts": ["Another proposed path, which might be lower, came to nothing in DFT. What was to leave only moved into another bond."]}, "run_times": ["relaxations with the learned potential PET-MAD and D3(BJ) (158 atoms): 40 s on 8 vCPUs (AMD EPYC).", "search for the step's paths with the learned potential PET-MAD and D3(BJ) (166 atoms): 5,582 s on 16 vCPUs (AMD EPYC).", "r²SCAN+rVV10 relaxation in our DFT code, with the learned potential PET-MAD choosing the steps, 10 runs (158 to 166 atoms): 198 to 990 s each on 16 vCPUs (AMD EPYC, Intel Xeon).", "r²SCAN+rVV10 single point in our DFT code, with a search for lower electronic states, 12 runs (158 to 166 atoms): 161 to 472 s each on 16 vCPUs (AMD EPYC, Intel Xeon).", "r²SCAN+rVV10 relaxation of a molecule in our DFT code, with the learned potential PET-MAD choosing the steps, 2 runs (4 to 8 atoms): 18 to 21 s each on 8 vCPUs (AMD EPYC).", "r²SCAN+rVV10 single point of a molecule in our DFT code, with a search for lower electronic states, 2 runs (4 to 8 atoms): 19 to 25 s each on 8 vCPUs (AMD EPYC).", "r²SCAN+rVV10 search for saddles and their ends in our DFT code, with the learned potential PET-MAD choosing the steps (166 atoms): 6,197 s on 16 vCPUs (AMD EPYC).", "search for the lowest product with the learned potential PET-MAD and D3(BJ) (166 atoms): 441 s on 16 vCPUs (AMD EPYC).", "rev-vdW-DF2 single point in our DFT code, with a search for lower electronic states, 2 runs (158 to 162 atoms): 110 to 151 s each on 16 vCPUs (AMD EPYC).", "RPBE single point in our DFT code, with a search for lower electronic states, 2 runs (158 to 162 atoms): 72 to 113 s each on 16 vCPUs (AMD EPYC).", "HSE06-D3(BJ) single point in our DFT code, with a search for lower electronic states, 2 runs (158 to 162 atoms): 18 to 22 s each on one H200.", "ωB97M-V single point in our DFT code, with a search for lower electronic states (162 atoms): 80 s on one H200.", "rev-vdW-DF2 single point of a molecule in our DFT code, with a search for lower electronic states, 2 runs (4 to 8 atoms): 9 to 16 s each on 8 vCPUs (AMD EPYC).", "RPBE single point of a molecule in our DFT code, with a search for lower electronic states, 2 runs (4 to 8 atoms): 6 to 11 s each on 8 vCPUs (AMD EPYC).", "HSE06-D3(BJ) single point of a molecule in our DFT code, with a search for lower electronic states, 2 runs (4 to 8 atoms): 13 to 16 s each on 8 vCPUs (AMD EPYC).", "rev-vdW-DF2 single points on 2 structures in our DFT code, with a search for lower electronic states (166 atoms): 463 s on 16 vCPUs (Intel Xeon).", "RPBE single points on 2 structures in our DFT code, with a search for lower electronic states (166 atoms): 269 s on 16 vCPUs (AMD EPYC).", "HSE06-D3(BJ) single points on 2 structures in our DFT code, with a search for lower electronic states (166 atoms): 42 s on one H200.", "r²SCAN+rVV10 force constants by finite differences in our DFT code, 3 runs (158 to 166 atoms): 898 to 3,566 s each on 16 vCPUs (AMD EPYC, Intel Xeon).", "r²SCAN+rVV10 force constants by finite differences in our DFT code, 2 runs (4 to 8 atoms): 62 to 83 s each on 8 vCPUs (AMD EPYC)."]}